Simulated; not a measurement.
{"formula": "K4MgU3O12", "space_group": "Im-3m", "property": "Bader charges", "method": {"name": "r²SCAN, with Bader's analysis of the density", "program": "our DFT code", "known_error": "In our tests on over 100 crystals, our DFT code's and VASP's mean charges of an element differed by 0.01 e in the median, and by about 0.3 e at most, in perchlorates, where our DFT code's match a calculation with all the electrons."}, "notes": ["A Bader charge is not an oxidation state: in a salt it's usually smaller, and in an alloy it also counts how the atoms share the space.", "Our own script averages the atoms' charges, and gives any maximum of the density on a bond between two like atoms of a non-metal or metalloid to those atoms.", "The values leave out spin–orbit coupling.", "The remaining notes are on the crystal's structure and ground state.", "Where empty 5f levels set the gap, that in r²SCAN can be far narrower than a hybrid functional's, and we haven't tested it against measurement.", "With spin–orbit coupling a gap in r²SCAN is usually too narrow, so it needn't be nearer the real one than the gap without."], "values": {"mean_charges_e": {"K": 0.86, "Mg": 1.78, "U": 2.98, "O": -1.18}, "mean_basin_volumes_Å3": {"K": 18.0, "Mg": 5.6, "U": 13.9, "O": 15.4}}, "structure": {"cell": {"a": 8.468}, "sites": [["K", "8c", 0.25, 0.25, 0.25], ["Mg", "2a", 0, 0, 0], ["U", "6b", 0, 0.5, 0.5], ["O", "12d", 0.25, 0, 0.5], ["O", "12e", 0.2657, 0, 0]], "relaxed_in": "r²SCAN", "starting_structure": "a calculated one from the Alexandria database"}, "ground_state": {"method": "r²SCAN", "program": "our DFT code", "energy_above_hull_meV_per_atom": 16, "magnetic_order": "none"}, "run_times": {"this_property": ["Our DFT code, r²SCAN single point with Bader charges (20 atoms, 5×5×5 k-mesh): 36 s on 4 vCPUs (Intel Xeon)."]}}